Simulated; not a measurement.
{"formula": "Sr3Ca2Ir", "space_group": "C2/c", "property": "electric field gradients and quadrupole couplings", "method": {"name": "r²SCAN+rVV10", "program": "dft", "known_error": "These runs use the DFT code's usual PAW data, as the ground state did."}, "notes": ["The gradients are for atoms at rest. Vzz is the tensor's principal value of largest size. A coupling is the size of eQVzz/h, for the isotope's tabulated quadrupole moment Q (Stone, IAEA, INDC(NDS)-0833, 2021). A site's number counts its element's sites in the structure's order.", "Spin–orbit coupling is left out, which can move the gradients at and beside Ir. In our tests it moved some heavy elements' by next to nothing, and Bi's in Bi₂Se₃ by over half.", "The gradients are those of the magnetic state, whose order, uneven filling of the orbitals or slight distortion can give a site a gradient or an asymmetry that the structure's symmetry forbids. Where it makes a site's atoms differ, the largest is given. An NQR line leaves out the hyperfine field of that order, which would split it."], "caution": "Some of these results are doubtful; see the notes after them.", "structure": {"cell": {"a": 12.141, "b": 9.15, "c": 9.531, "beta": 107.31}, "sites": [["Sr", "4e", 0, 0.086, 0.25], ["Sr", "8f", 0.0438, 0.3247, 0.9558], ["Ca", "8f", 0.2364, 0.4052, 0.3459], ["Ir", "4e", 0, 0.408, 0.25]], "relaxed_in": "r²SCAN+rVV10", "starting_structure": "a calculated one from the Alexandria database"}, "values": {"sites": {"Sr1": {"Vzz_1e21_V_per_m2": -3.33, "asymmetry": 0.62, "isotope": "87Sr", "quadrupole_coupling_size_MHz": 24.6, "highest_NQR_line_MHz": 3.96}, "Sr2": {"Vzz_1e21_V_per_m2": 2.98, "asymmetry": 0.91, "isotope": "87Sr", "quadrupole_coupling_size_MHz": 22.0, "highest_NQR_line_MHz": 3.4}, "Ca": {"Vzz_1e21_V_per_m2": -2.58, "asymmetry": 0.02, "isotope": "43Ca", "quadrupole_coupling_size_MHz": 2.55, "highest_NQR_line_MHz": 0.546}, "Ir": {"Vzz_1e21_V_per_m2": -4.05, "asymmetry": 0.08, "Vzz_axis": "at 81° to its shortest bond (to Ca)", "isotope": "191Ir", "quadrupole_coupling_size_MHz": 80.0, "highest_NQR_line_MHz": 40.0}}}, "ground_state": {"method": "r²SCAN+rVV10", "program": "dft", "energy_above_hull_meV_per_atom": 96, "magnetic_order": "ferromagnetic", "kind_of_order_is_decided_in_this_method": false}, "notes_on_the_results": {"notes": ["The gradient at Ir is less sure than the known error says.", "At Sr1, Sr2 and Ca, a coarser mesh of k-points may change the gradient by up to a quarter, or by 0.04 × 10²¹ V/m² where it is small.", "Where the asymmetry is near 1, Vzz's sign and axis say little.", "The remaining notes are on the crystal's structure and ground state.", "The magnetic order is undecided, since no order with opposed spins was tried. DFT often gives a metal weak moments that the real one lacks, so this one's may not be real."]}, "run_times": {"this_property": ["r²SCAN+rVV10 single point with electric field gradients (12 atoms, 384 k-points, spin-polarised): 3.4 min on 16 vCPUs (Intel Xeon).", "r²SCAN+rVV10 single point with electric field gradients on a coarser k-mesh as a check (12 atoms, 192 k-points, spin-polarised): 1.8 min on 16 vCPUs (Intel Xeon).", "Together these used 82 vCPU-minutes."]}}